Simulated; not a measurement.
{"material": "amorphous SiO₂/largely crystalline HfO₂ with an oxide layer of 50% La and 50% Mo", "family": "dipole layers between amorphous silica and largely crystalline hafnia", "design": {"dopant": "La", "codopant": "Mo", "share": 50}, "added_cations_1e14_per_cm2": {"La": 3.63, "Mo": 3.63}, "method": "Learned potentials made this structure. NEP89 quenched the two films, and PET-MAD relaxed them, and then, with every mass set to 25 u, melted the middle of the stack at 5000 K, held it at 3200 K for 4.5 ps, cooled it to 1400 K in 9 ps and then to 100 K, and relaxed it. r²SCAN at 500 eV (PAW, Γ point, dipole correction) then relaxed it for up to 12 steps, towards 0.12 eV/Å. Atoms tagged 0 stayed where the potentials put them, and those tagged 2 moved as one body. The undoped stacks' and crystalline oxides' values were calculated beforehand in the DFT code, with the same PAW files. A threshold shift is the vacuum step of a blank, which is the same stack with a layer of HfO₂, less this stack's.", "check_against_measurements": "This method missed its check: for six elements, differences between mean shifts were 0.32 V off, where 0.25 was allowed and predicting no change gives 0.44. That supports a large change's direction, and not its size. The other quantities are unchecked. No measured shift was compared for Mo.", "limits": "There is no silicon channel, gate metal or fixed charge, and the layer was put at the interface by hand. The potentials have no explicit long-range electrostatics. PET-MAD's energies favour large dipoles more than r²SCAN's do, so it probably exaggerates differences between layers. The slab's free faces can set its gap. The melt's height is fixed by an assumed volume for each oxide, which the added thickness mostly repeats.", "note": "This is one small glass. Its step scatters from glass to glass by 0.6 to 1.2 V, depending on the layer, so only the mean of many is a prediction. A state's shares are as the DFT code divides it among the atoms, and another division would give other shares.", "zero_of_the_shifts": "The blank only adds HfO₂ to HfO₂, which should shift nothing, yet its vacuum step lies 0.26 ± 0.05 V from that of the stack with no layer, for an unknown cause. So the zero of these shifts is unsure by about that much, and those from the blank were mostly more negative than the measured ones.", "threshold_shift_of_all_cells_V": {"mean": -0.446, "standard_error": 0.066, "cells": 127, "mean_from_the_stack_with_no_layer": -0.179}, "r2SCAN": {"vacuum_step_hafnia_less_silica_eV": -1.529, "slab_gap_eV": 2.986, "highest_filled_state_shares": {"O": 0.96, "Si": 0.0, "Hf": 0.04, "La": 0.0, "Mo": 0.0}, "lowest_empty_state_shares": {"O": 0.38, "Si": 0.0, "Hf": 0.03, "La": 0.05, "Mo": 0.54}, "threshold_shift_V": -0.161, "largest_force_left_eV_per_angstrom": 0.061, "dopants": {"La": {"effective_coordination_number": 5.85, "oxygen_bond_angstrom": 2.47, "share_of_its_oxygens_on_Si": 0.15, "share_of_its_oxygens_on_Hf": 0.65}, "Mo": {"effective_coordination_number": 4.27, "oxygen_bond_angstrom": 1.801, "share_of_its_oxygens_on_Si": 0.06, "share_of_its_oxygens_on_Hf": 0.61}}, "Si_O_Si_bridges": 45, "oxygens_on_one_Si": 6, "O_O_bonds": 0}, "structure_from_the_learned_potentials": {"cell_angstrom": [10.5, 10.5, 30.0], "elements": "O O O O O O O O O Si O O Si Si O Si Si Si O O O O O O O Si O O O O O Si O O O O O O O O O O Si Si Si O Si O O O Si O O O Si Si O O Si Si Si O Si O Si Si O O Si O Si Si O Hf O O O O O O O Hf Hf O O O Hf Hf O Hf O O O Hf Hf O Hf O O O Hf O O O O O O Hf O O O O Hf O O Hf O Hf Hf O O O O Hf O Hf O O O O O Hf O Hf Hf O Hf Hf O Hf O Hf O O O La O O O O O O O La O Mo O La O O Mo Mo Mo O La O O O O O", "tags": "10010001001010111010110111011000110111100011001000000010111011111011000022212112122111212112221111111212121121222111112212211211122222122122212211111111111111111111111111", "positions_angstrom": [[1.26, 0.387, 10.134], [7.977, 2.748, 6.786], [0.426, 9.484, 7.369], [8.633, 4.316, 15.163], [2.584, 2.646, 5.659], [4.185, 0.449, 6.12], [9.515, 9.741, 5.182], [1.71, 5.816, 9.802], [2.039, 4.202, 7.685], [7.746, 1.691, 7.982], [10.168, 8.002, 18.957], [6.371, 1.012, 7.525], [2.526, 1.061, 9.387], [0.568, 9.525, 5.742], [4.948, 3.315, 9.79], [5.255, 4.87, 9.536], [1.482, 6.089, 11.362], [9.56, 9.828, 8.156], [6.376, 9.962, 10.095], [1.297, 8.131, 5.245], [8.453, 6.065, 10.133], [2.851, 2.268, 10.423], [8.597, 4.931, 5.545], [8.422, 8.205, 11.753], [7.441, 1.944, 9.578], [0.911, 3.336, 12.9], [0.085, 3.268, 6.157], [4.44, 8.686, 13.243], [5.427, 5.563, 10.992], [8.351, 9.051, 7.401], [9.152, 0.88, 7.986], [5.559, 10.349, 6.778], [4.163, 3.305, 12.434], [0.1, 6.887, 11.444], [2.138, 6.81, 7.421], [10.413, 9.957, 12.117], [9.474, 9.425, 9.711], [5.522, 1.432, 11.464], [1.405, 4.59, 11.984], [9.245, 4.48, 8.129], [2.243, 1.184, 7.811], [7.773, 6.522, 7.496], [9.008, 6.701, 11.531], [3.453, 8.501, 11.996], [9.147, 3.828, 6.621], [1.614, 5.299, 5.362], [4.341, 2.532, 11.039], [8.038, 7.598, 5.159], [1.598, 0.23, 5.409], [6.657, 4.666, 8.756], [1.607, 3.85, 6.167], [4.051, 5.562, 8.679], [10.165, 6.702, 6.525], [6.602, 9.758, 5.638], [6.862, 0.89, 10.683], [1.216, 6.734, 6.086], [1.274, 1.786, 12.482], [2.562, 9.942, 12.225], [4.918, 9.546, 9.562], [2.69, 1.112, 6.242], [8.583, 4.325, 13.547], [2.557, 7.146, 11.978], [9.073, 9.616, 11.277], [4.208, 8.47, 10.534], [1.228, 0.311, 11.775], [8.066, 5.465, 8.676], [3.906, 0.28, 9.541], [8.108, 0.398, 11.596], [8.619, 6.443, 6.123], [5.19, 9.317, 8.01], [2.451, 5.576, 8.433], [8.099, 9.102, 5.789], [5.538, 3.979, 23.023], [4.069, 7.48, 24.411], [2.773, 2.233, 24.786], [5.63, 4.103, 19.436], [5.215, 9.229, 24.836], [9.35, 8.646, 16.54], [3.282, 2.146, 15.406], [8.068, 3.981, 22.833], [0.293, 6.0, 16.636], [6.655, 5.729, 23.314], [1.404, 2.232, 23.311], [4.191, 6.128, 20.938], [6.882, 2.31, 21.248], [0.435, 0.343, 17.481], [1.406, 9.231, 23.308], [0.709, 3.995, 20.581], [10.466, 2.229, 24.837], [3.0, 0.684, 20.811], [9.316, 0.124, 20.039], [2.774, 9.234, 24.783], [2.772, 5.735, 24.784], [4.068, 0.479, 24.413], [7.573, 4.002, 20.33], [2.573, 4.148, 19.534], [4.136, 4.048, 20.742], [2.551, 7.007, 18.647], [6.258, 6.485, 13.816], [8.068, 5.117, 18.388], [7.45, 0.536, 20.486], [2.818, 7.481, 22.826], [1.501, 9.23, 21.026], [5.213, 5.729, 24.836], [1.525, 2.099, 21.135], [8.023, 5.732, 24.79], [3.107, 10.216, 16.321], [2.4, 1.462, 17.14], [0.288, 3.982, 23.024], [5.918, 0.193, 19.096], [0.289, 7.482, 23.023], [10.467, 9.231, 24.836], [9.319, 7.481, 24.416], [0.123, 5.169, 19.002], [3.39, 4.939, 16.571], [9.347, 6.698, 17.7], [7.597, 6.85, 16.333], [5.473, 4.834, 12.833], [4.067, 3.978, 24.414], [8.069, 0.481, 22.832], [9.413, 3.318, 20.334], [8.025, 2.233, 24.791], [8.07, 7.48, 22.832], [1.718, 5.222, 17.822], [1.343, 5.798, 21.265], [6.656, 2.231, 23.316], [4.276, 2.074, 20.924], [5.065, 7.876, 16.011], [0.484, 10.265, 14.74], [2.818, 0.481, 22.827], [5.54, 0.481, 23.024], [9.321, 0.48, 24.415], [0.29, 0.481, 23.02], [1.404, 5.732, 23.31], [5.812, 7.466, 20.665], [5.215, 2.23, 24.841], [6.656, 9.23, 23.313], [0.36, 9.758, 19.373], [5.542, 7.48, 23.023], [9.318, 3.98, 24.418], [8.024, 9.233, 24.789], [2.569, 7.354, 20.637], [2.816, 3.981, 22.829], [10.466, 5.731, 24.838], [6.883, 5.751, 21.167], [4.283, 9.028, 17.998], [1.231, 3.142, 17.304], [7.585, 1.977, 18.814], [2.37, 0.219, 18.961], [8.761, 5.815, 12.857], [9.806, 3.378, 13.016], [6.588, 3.063, 16.887], [4.199, 2.031, 18.005], [9.2, 3.225, 17.041], [5.158, 3.857, 14.86], [3.393, 4.096, 14.948], [8.732, 1.078, 15.936], [5.875, 5.312, 17.389], [6.751, 9.204, 21.171], [5.87, 7.318, 18.73], [9.896, 10.258, 16.043], [5.954, 1.619, 17.747], [6.565, 7.69, 15.072], [7.105, 9.213, 14.517], [4.276, 0.134, 14.413], [3.558, 5.426, 13.804], [1.626, 3.676, 14.33], [7.168, 3.84, 12.919], [4.08, 8.777, 20.427], [5.856, 0.423, 16.462]]}, "structure_after_r2SCAN": {"cell_angstrom": [10.5, 10.5, 30.0], "elements": "O O O O O O O O O Si O O Si Si O Si Si Si O O O O O O O Si O O O O O Si O O O O O O O O O O Si Si Si O Si O O O Si O O O Si Si O O Si Si Si O Si O Si Si O O Si O Si Si O Hf O O O O O O O Hf Hf O O O Hf Hf O Hf O O O Hf Hf O Hf O O O Hf O O O O O O Hf O O O O Hf O O Hf O Hf Hf O O O O Hf O Hf O O O O O Hf O Hf Hf O Hf Hf O Hf O Hf O O O La O O O O O O O La O Mo O La O O Mo Mo Mo O La O O O O O", "tags": "10010001001010111010110111011000110111100011001000000010111011111011000022212112122111212112221111111212121121222111112212211211122222122122212211111111111111111111111111", "positions_angstrom": [[1.218, 0.382, 10.11], [7.977, 2.748, 6.786], [0.426, 9.484, 7.369], [8.584, 4.269, 15.13], [2.584, 2.646, 5.659], [4.185, 0.449, 6.12], [9.515, 9.741, 5.182], [1.683, 5.84, 9.784], [2.039, 4.202, 7.685], [7.746, 1.691, 7.982], [10.041, 8.034, 18.963], [6.371, 1.012, 7.525], [2.501, 1.039, 9.381], [0.568, 9.525, 5.742], [4.914, 3.287, 9.735], [5.246, 4.845, 9.521], [1.445, 6.083, 11.347], [9.56, 9.828, 8.156], [6.364, 9.965, 10.086], [1.297, 8.131, 5.245], [8.436, 6.074, 10.127], [2.823, 2.251, 10.404], [8.597, 4.931, 5.545], [8.385, 8.2, 11.765], [7.442, 1.948, 9.578], [0.825, 3.338, 12.842], [0.085, 3.268, 6.157], [4.35, 8.698, 13.291], [5.396, 5.502, 10.992], [8.351, 9.051, 7.401], [9.152, 0.88, 7.986], [5.559, 10.349, 6.778], [4.112, 3.269, 12.398], [0.053, 6.855, 11.478], [2.138, 6.81, 7.421], [10.391, 9.932, 12.091], [9.447, 9.406, 9.705], [5.505, 1.432, 11.437], [1.368, 4.563, 11.916], [9.245, 4.48, 8.129], [2.243, 1.184, 7.811], [7.773, 6.522, 7.496], [8.96, 6.689, 11.542], [3.41, 8.506, 12.004], [9.147, 3.828, 6.621], [1.614, 5.299, 5.362], [4.318, 2.516, 10.998], [8.038, 7.598, 5.159], [1.598, 0.23, 5.409], [6.657, 4.666, 8.756], [1.607, 3.85, 6.167], [4.051, 5.562, 8.679], [10.165, 6.702, 6.525], [6.602, 9.758, 5.638], [6.854, 0.891, 10.674], [1.216, 6.734, 6.086], [1.21, 1.78, 12.461], [2.529, 9.955, 12.197], [4.907, 9.531, 9.565], [2.69, 1.112, 6.242], [8.506, 4.296, 13.518], [2.51, 7.156, 11.959], [9.041, 9.6, 11.268], [4.222, 8.467, 10.572], [1.186, 0.308, 11.748], [8.066, 5.465, 8.676], [3.872, 0.245, 9.553], [8.086, 0.387, 11.599], [8.619, 6.443, 6.123], [5.19, 9.317, 8.01], [2.451, 5.576, 8.433], [8.099, 9.102, 5.789], [5.275, 4.103, 22.967], [3.806, 7.604, 24.354], [2.51, 2.357, 24.729], [5.381, 4.186, 19.396], [4.952, 9.353, 24.78], [9.09, 8.719, 16.629], [3.11, 2.174, 15.331], [7.805, 4.105, 22.777], [0.164, 6.162, 16.58], [6.392, 5.853, 23.258], [1.141, 2.357, 23.254], [3.926, 6.237, 20.91], [6.638, 2.425, 21.195], [0.189, 0.423, 17.404], [1.142, 9.355, 23.252], [0.469, 4.12, 20.506], [10.203, 2.353, 24.781], [2.725, 0.814, 20.747], [9.065, 0.17, 19.972], [2.511, 9.358, 24.727], [2.509, 5.86, 24.728], [3.805, 0.604, 24.357], [7.329, 4.126, 20.285], [2.347, 4.264, 19.501], [3.902, 4.162, 20.718], [2.375, 7.062, 18.584], [6.141, 6.506, 13.726], [7.844, 5.176, 18.38], [7.209, 0.643, 20.451], [2.556, 7.605, 22.77], [1.268, 9.363, 20.973], [4.95, 5.853, 24.779], [1.261, 2.217, 21.07], [7.76, 5.856, 24.733], [2.922, 10.263, 16.239], [2.181, 1.505, 17.046], [0.025, 4.106, 22.968], [5.62, 0.327, 19.116], [0.026, 7.606, 22.966], [10.204, 9.355, 24.78], [9.056, 7.605, 24.36], [-0.096, 5.243, 18.89], [3.218, 4.976, 16.52], [9.2, 6.746, 17.683], [7.447, 6.85, 16.222], [5.399, 4.802, 12.837], [3.804, 4.103, 24.358], [7.806, 0.605, 22.775], [9.173, 3.444, 20.281], [7.762, 2.357, 24.734], [7.807, 7.604, 22.775], [1.541, 5.292, 17.732], [1.058, 5.927, 21.204], [6.393, 2.356, 23.259], [4.005, 2.193, 20.919], [4.881, 7.727, 16.015], [0.252, 10.217, 14.703], [2.555, 0.606, 22.771], [5.277, 0.606, 22.967], [9.058, 0.604, 24.358], [0.027, 0.605, 22.963], [1.141, 5.857, 23.254], [5.548, 7.588, 20.625], [4.952, 2.354, 24.784], [6.393, 9.355, 23.257], [0.127, 9.838, 19.308], [5.279, 7.604, 22.966], [9.055, 4.104, 24.361], [7.761, 9.358, 24.732], [2.313, 7.452, 20.562], [2.553, 4.106, 22.773], [10.203, 5.856, 24.782], [6.607, 5.856, 21.124], [4.057, 9.08, 17.92], [1.033, 3.2, 17.257], [7.368, 2.018, 18.77], [2.138, 0.304, 18.886], [8.657, 5.797, 12.847], [9.72, 3.379, 12.915], [6.354, 3.127, 16.879], [3.936, 2.114, 17.944], [8.966, 3.211, 17.066], [5.024, 3.847, 14.831], [3.258, 4.12, 14.9], [8.52, 1.127, 15.829], [5.669, 5.411, 17.366], [6.496, 9.32, 21.131], [5.68, 7.429, 18.703], [9.649, 10.285, 15.989], [5.699, 1.69, 17.735], [6.362, 7.693, 15.02], [6.866, 9.27, 14.561], [4.208, 0.221, 14.373], [3.456, 5.422, 13.732], [1.492, 3.72, 14.281], [7.081, 3.795, 12.931], [3.836, 8.843, 20.351], [5.625, 0.451, 16.483]]}, "run_times": ["melt and quench of 2 cells with the learned potential PET-MAD, 64 runs (170 atoms): 2,538 to 6,444 s each on 4 vCPUs (AMD EPYC, Intel Xeon).", "r²SCAN relaxation, 128 runs (170 atoms): 143 to 1,009 s each on 16 vCPUs (AMD EPYC, Intel Xeon).", "HSE06 single point, 4 runs (170 atoms): 505 to 1,265 s each on 16 vCPUs (AMD EPYC, Intel Xeon)."]}